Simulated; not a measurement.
{"formula": "Na2CdPdF6", "space_group": "P2_1/c", "property": "band gap", "method": {"name": "HSE06, without phonons or spin–orbit coupling, but for the values that name the coupling", "program": "dft", "known_error": "We have no test on such crystals, and in our tests on nine compounds of Pd, Pt or Ir without moments, none an oxide, fluoride or chloride, HSE06 missed the measured gap by 0.3 eV on average, either way."}, "notes": ["If this gap lies between the filled and the empty d levels of Pd, excitations within that shell can absorb light far below it.", "Coordinates of k are in the reciprocal axes of the conventional cell."], "structure": {"cell": {"a": 5.242, "b": 5.599, "c": 10.892, "beta": 116.38}, "sites": [["Na", "4e", 0.2848, 0.0636, 0.7535], ["Cd", "2a", 0, 0, 0], ["Pd", "2d", 0.5, 0, 0.5], ["F", "4e", 0.0426, 0.091, 0.1958], ["F", "4e", 0.3308, 0.696, 0.0978], ["F", "4e", 0.4132, 0.2175, 0.0831]], "relaxed_in": "r²SCAN", "starting_structure": "a calculated one from the Alexandria database"}, "values": {"band_gap_eV": 3.87, "gap_type": "direct", "valence_top_at": "zone-boundary point k = (0.5, 0.5, −0.5)", "conduction_bottom_at": "zone-boundary point k = (0.5, 0.5, −0.5)", "least_direct_gap_eV": 3.87, "band_gap_with_spin_orbit_eV": 3.81}, "ground_state": {"method": "r²SCAN", "program": "dft", "energy_above_hull_meV_per_atom": 66, "band_gap_eV": 1.97, "magnetic_order": "none"}, "notes_on_the_results": {"notes": ["The valence bands are as high at Γ, to within 0.01 eV.", "The conduction bands are as low at the zone-boundary point k = (0.5, 0.5, 0), to within 0.01 eV.", "The gap with spin–orbit coupling is HSE06's, less the 0.06 eV that the coupling takes from the gap in r²SCAN on this structure."]}, "run_times": {"this_property": ["HSE06 single point with band energies (20 atoms, 36 k-points, bands at 6 k-points): 41 s on 16 vCPUs (Intel Xeon).", "r²SCAN+SOC single point with band energies (20 atoms, 36 k-points, with a search for the band edges over many further k-points): 26 s on 16 vCPUs (Intel Xeon).", "Together these used 18 vCPU-minutes.", "Of these, the runs added for a study of the band edges with spin–orbit coupling (methods run: r²SCAN+SOC) used 6.9 vCPU-minutes.", "A calculation may also rest on runs that weren't added for it."]}}